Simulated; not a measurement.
{"formula": "VP2O4Cl7", "space_group": "P-1", "property": "refractive index and optical absorption", "method": {"name": "r²SCAN+rVV10 by independent particles, moved to HSE06's gap, without excitons, local fields, phonons or spin–orbit coupling", "program": "dft", "known_error": "In our tests on three crystals of molecules or rare-gas atoms the refractive index was 6 to 9% too high, partly because their relaxed cells are denser than the measured ones."}, "notes": ["The onsets rest on HSE06's gap, which is too narrow in such crystals, and leave out excitons, which lower a real edge and so take back much of that error, or reverse it. In our two tests, that gap lay 0.3 and 0.4 eV above the measured edge of absorption.", "The remaining notes are on the crystal's structure and ground state.", "In a crystal of molecules, the gap in r²SCAN+rVV10 was typically 35 to 45% narrower than by G₀W₀ in our tests."], "structure": {"cell": {"a": 7.955, "b": 8.156, "c": 10.137, "alpha": 94.76, "beta": 103.22, "gamma": 106.36}, "sites": [["V", "2i", 0.1046, 0.1596, 0.3094], ["P", "2i", 0.1747, 0.8542, 0.4925], ["P", "2i", 0.2881, 0.2483, 0.82], ["O", "2i", 0.0134, 0.7884, 0.5481], ["O", "2i", 0.145, 0.0991, 0.7316], ["O", "2i", 0.2033, 0.0248, 0.4419], ["O", "2i", 0.2724, 0.326, 0.3524], ["Cl", "2i", 0.0884, 0.7474, 0.8374], ["Cl", "2i", 0.1568, 0.6693, 0.344], ["Cl", "2i", 0.1809, 0.0194, 0.1478], ["Cl", "2i", 0.2064, 0.372, 0.9573], ["Cl", "2i", 0.4023, 0.8716, 0.6327], ["Cl", "2i", 0.3939, 0.425, 0.7138], ["Cl", "2i", 0.4975, 0.1882, 0.9291]], "relaxed_in": "r²SCAN+rVV10", "starting_structure": "a calculated one from the Materials Project"}, "values": {"refractive_index_at_long_wavelengths": 1.81, "electronic_permittivity": 3.28, "refractive_index_at_589_nm": 1.87, "refractive_index_at_589_nm_by_polarisation": {"at 48° from b": 1.79, "nearly perpendicular to the ab plane": 1.9, "at 32° from a": 1.93}, "birefringence_at_long_wavelengths": 0.092, "birefringence_at_589_nm": 0.143, "abbe_number": 14, "onset_of_direct_absorption_at_1_per_μm_eV": 3.18, "onset_above_band_gap_eV": 0.02, "onset_of_direct_absorption_at_10_per_μm_eV": 3.19, "direct_absorption_at_589_nm_per_μm": 0, "efficiency_of_an_ideal_solar_cell_0.5_μm_thick_by_direct_absorption_percent": 2.9}, "ground_state": {"method": "r²SCAN+rVV10", "program": "dft", "energy_above_hull_meV_per_atom": 0, "magnetic_order": "none"}, "notes_on_the_results": {"notes": ["Every transition is moved up by 1.04 eV, which makes the least direct gap 3.18 eV, as in HSE06. That is also its band gap, to within 0.02 eV.", "The transition across r²SCAN+rVV10's least direct gap, at Γ, is weak: its Kane energy 2|p|²/m is 0.20 eV, as a mean over polarisations. No transition at that point up to 3.0 eV higher has a mean Kane energy of 1 eV. But absorption is strong just above that gap, so the transition across the least direct gap doesn't describe the edge.", "Some polarisation reaches 1 per μm at 3.18 eV, and at 4.14 eV all of them do, a spread of 0.96 eV. The first polarisation lies at 36° from a and the last at 59° from b, 83° apart.", "Up to 10 eV, the mean ε₂, smoothed by 0.1 eV, has 7 peaks, of which the lowest in energy and the most prominent are 1.3 at 3.4 eV, 1.6 at 3.8 eV, 1.4 at 4.8 eV and 2.7 at 7.0 eV.", "Sunlight (AM1.5G) offers 1.2 mA/cm² above the band gap of 3.16 eV, of which a film 500 nm thick on a mirror, with no reflection at its front, absorbs 1.1. With only the radiative loss of a perfect absorber with that gap, a film's efficiency would be 2.9%."]}, "run_times": {"this_property": ["HSE06 single point with band energies (28 atoms, 18 k-points, bands at 7 k-points): 29 s on 32 vCPUs (AMD EPYC).", "r²SCAN+rVV10 single point with independent-particle optics (28 atoms, 30 k-points, 220 bands, k·p interpolation between the k-points): 57 s on 16 vCPUs (Intel Xeon).", "r²SCAN+rVV10 single point with independent-particle optics (28 atoms, 30 k-points, 1 k-point for the optics, 56 empty bands): 42 s on 16 vCPUs (Intel Xeon).", "Together these used 42 vCPU-minutes."]}}